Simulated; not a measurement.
{"formula": "MgCuAu14", "space_group": "P4/mmm", "property": "optical response and colour of a metal", "method": {"name": "r²SCAN", "program": "dft", "known_error": "In our tests on 21 metals, its reflectance near 633 nm missed the measured one by 4 percentage points in the median, but by 19 to 28 in copper, TiN and AuAl₂, and in an earlier test by 38 in VN."}, "notes": ["The spectrum is that of independent particles, without local fields or spin–orbit coupling. The free electrons' damping isn't calculated, but taken as 0.1 eV. The transitions between bands are smeared by 0.1 eV, and their lifetimes, which would smooth peaks and dips, are left out.", "A reflectance is a flat surface's at normal incidence, and the colour is that of its mirror reflection in daylight. They and ε are means over polarisations. The film is free-standing and has that mean ε, and the sunlight is AM1.5G. The sphere is far smaller than the wavelength, and a value for a range is a mean over photon energy. The dip is the lowest clear local minimum from 390 to 750 nm, and its place is only rough.", "r²SCAN puts the filled d bands of Au too high, so any transitions from them begin too low, in a true metal by some tenths of an eV.", "The lowest plasmon is taken as the first energy at which ε₁ rises through zero with an ε₂ under 2, or under 5 if that zero is sharp."], "structure": {"cell": {"a": 5.765, "c": 8.243}, "sites": [["Mg", "1a", 0, 0, 0], ["Cu", "1c", 0.5, 0.5, 0], ["Au", "1b", 0, 0, 0.5], ["Au", "1d", 0.5, 0.5, 0.5], ["Au", "2e", 0, 0.5, 0.5], ["Au", "2f", 0, 0.5, 0], ["Au", "8r", 0.2513, 0.2513, 0.2422]], "relaxed_in": "r²SCAN", "starting_structure": "a calculated one from the Alexandria database"}, "values": {"unscreened_plasma_energy_of_free_electrons_eV": 7.49, "least_unscreened_plasma_energy_over_polarisations_eV": 7.36, "polarisation_of_plasmon_and_onset": "none, as they are those of the mean ε", "lowest_plasmon_eV": null, "interband_onset_eV": null, "reflectance_percent": {"450 nm": 42, "550 nm": 60, "633 nm": 84, "650 nm": 87}, "permittivity_at_633_nm": {"ε1": -11, "ε2": 3.6}, "dip_in_reflectance": {"wavelength_nm": 460, "reflectance_percent": 42}, "interband_ε2": {"0.5 eV": 62, "0.75 eV": 23, "1 eV": 11, "1.25 eV": 5.9, "1.5 eV": 3.5, "2 eV": 3.1, "3 eV": 8.7, "5 eV": 4.7}, "plasmonic_quality_−ε1/ε2_at_633_nm": 3.0, "colour_CIELAB": {"L*": 83, "a*": 12, "b*": 20, "C*": 23}, "sunlight_absorbed_by_an_opaque_piece_percent": 21, "daylight_through_a_10_nm_film_percent": 55, "width_of_hyperbolic_range_eV": 0.0, "absorption_of_a_small_sphere_in_water_um2_per_um3": {"400 to 700 nm": 31, "700 to 1350 nm": 1.1}, "mean_interband_ε2_from_800_to_2500_nm": 16}, "ground_state": {"method": "r²SCAN", "program": "dft", "energy_above_hull_meV_per_atom": 10, "magnetic_order": "none"}, "notes_on_the_results": {"notes": ["The free electrons' plasma energy is 7.49 eV (7.6 across c and 7.4 along c). The mean ε₁ first rises through zero at 5.39 eV, but with an ε₂ of 4.4 that is too damped to count as a plasmon. With such a loss a zero counts only if its width is under a fifth of its energy, and this one's width is more than that energy. The mean ε has no plasmon up to 23 eV.", "Up to 8 eV, the mean ε₂ of the transitions between bands has a local peak of 8.9 at 3.1 eV. It is already over 1 at 0.3 eV, the lowest energy that is looked at, so no onset is given.", "Between 0.5 and 5 eV, a small sphere of it in water absorbs with its most prominent peak at 2.30 eV, where its cross-section for each volume is 46 μm² per μm³ and ε is −4.3 + 5.1i. By 5 eV that cross-section has risen further, to 80. The sphere's plasmon needs ε₁ near −3.5 and a small ε₂.", "From 5.37 eV to 5.51 eV, ε₁ is negative for one polarisation and positive for another. But to count as hyperbolic it has to be larger in size than ε₂ in both, and no such range is 0.05 eV wide. Within that stretch it comes nearest at 5.41 eV, where ε is 0.07 + 4.3i across c and −0.07 + 4.4i along c."]}, "run_times": {"this_property": ["r²SCAN single point with independent-particle optics (16 atoms, 216 k-points, 232 bands, k·p interpolation between the k-points): 2.3 min on 4 vCPUs (AMD EPYC)."]}}